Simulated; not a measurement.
{"formula": "Cs2Ni3Te4", "space_group": "Fmmm", "property": "refractive index and optical absorption", "method": {"name": "r²SCAN+rVV10 by independent particles, moved to HSE06's gap, without excitons, local fields, phonons or spin–orbit coupling", "program": "dft"}, "notes": ["The onsets share the error of HSE06's gap. In our tests on eight compounds of Cr, Fe, Co or Ni without moments, HSE06's gap was always wider than the measured one, by 0.5 to 2.3 eV, about as much as it lay above plain r²SCAN's.", "Coordinates of k are in the reciprocal axes of the conventional cell.", "The remaining notes are on the crystal's structure and ground state.", "Without spin–orbit coupling, a narrow gap in r²SCAN+rVV10 of a compound of Sb, Te, Hg or Tl can be too wide as well as too narrow."], "caution": "Some of these results are doubtful; see the notes after them.", "values": {"refractive_index_at_long_wavelengths": 2.78, "electronic_permittivity": 7.75, "refractive_index_at_589_nm": 3.68, "refractive_index_at_589_nm_by_polarisation": {"along a": 3.51, "along b": 3.62, "along c": 3.9}, "birefringence_at_long_wavelengths": 0.156, "birefringence_at_589_nm": 0.394, "abbe_number": null, "onset_of_direct_absorption_at_1_per_μm_eV": 2.02, "onset_above_band_gap_eV": 0.62, "onset_of_direct_absorption_at_10_per_μm_eV": 2.24, "direct_absorption_at_589_nm_per_μm": 2.4, "efficiency_of_an_ideal_solar_cell_0.5_μm_thick_by_direct_absorption_percent": 16.2}, "structure": {"cell": {"a": 6.599, "b": 11.396, "c": 14.622}, "sites": [["Cs", "8i", 0, 0, 0.3517], ["Ni", "4a", 0, 0, 0], ["Ni", "8e", 0.25, 0.25, 0], ["Te", "16m", 0, 0.1669, 0.1111]], "relaxed_in": "r²SCAN+rVV10", "starting_structure": "a calculated one from the Open Quantum Materials Database"}, "ground_state": {"method": "r²SCAN+rVV10", "program": "dft", "energy_above_hull_meV_per_atom": 26, "magnetic_order": "none"}, "notes_on_the_results": {"notes": ["The shift to HSE06's gap, of 0.98 eV, is probably set by d or f levels. It would then be false for the other transitions, and this spectrum far from the real one.", "Every transition is moved up by 0.98 eV, which makes the least direct gap 1.71 eV, as in HSE06. The band gap in HSE06 is 1.39 eV, and without phonons nothing is absorbed between the two.", "The transition across r²SCAN+rVV10's least direct gap, at a point near k = (0.69, 0, 0), is weak: its Kane energy 2|p|²/m is 0.01 eV, as a mean over polarisations (0.00 along a, 0.00 along b and 0.03 along c). The first transition at that point whose mean Kane energy is 1 eV or more lies 2.47 eV higher.", "Direct absorption that is under 1 per μm, but can still matter in a thick piece, begins at the least direct gap of 1.71 eV.", "Some polarisation reaches 1 per μm at 1.88 eV, and at 2.37 eV all of them do, a spread of 0.50 eV. By axis, it is first reached at 2.37 eV along a, 2.10 eV along b and 1.88 eV along c.", "Up to 9 eV, the mean ε₂, smoothed by 0.1 eV, has peaks of 12 at 2.6 eV, 8.2 at 4.6 eV, 6.8 at 5.5 eV and 6.2 at 6.5 eV.", "Light of 589 nm lies above the direct gap, so the index there is the real part of a complex one, which we haven't tested and which can change fast with the wavelength. The mean index rises by 1.1272 from 656 to 486 nm, for an Abbe number of 2.4, which doesn't count, since the crystal absorbs at or near those wavelengths.", "Sunlight (AM1.5G) offers 33.1 mA/cm² above the band gap of 1.39 eV, of which a film 500 nm thick on a mirror, with no reflection at its front, absorbs 16.4 by direct transitions. With only the radiative loss of a perfect absorber with that gap, a film's efficiency would be 16.2%. With so indirect a gap a real film also absorbs with a phonon's help, as silicon does, and could be far more efficient. That is as uncertain as the absorption near the edge.", "The shift exceeds the gap that it corrects, so the strength of the absorption near the edge is uncertain. If p, d or f levels of Te form a band edge, spin–orbit coupling mixes them, which can brighten a weak or forbidden transition, though not one that parity forbids, and can shrink the spread between polarisations."], "on_the_method": {"known_error": "In our test on pyrite, in which so large a shift was set by d levels, this method put the edge of absorption over 1 eV too high."}}, "run_times": {"this_property": ["HSE06 single point with band energies (9 atoms, 63 k-points, bands at 10 k-points): 33 s on 16 vCPUs (Intel Xeon).", "r²SCAN+rVV10 single point with independent-particle optics (9 atoms, 108 k-points, 132 bands, k·p interpolation between the k-points): 97 s on 4 vCPUs (Intel Xeon).", "r²SCAN+rVV10 single point with independent-particle optics (9 atoms, 108 k-points, 1 k-point for the optics, 30 empty bands): 51 s on 4 vCPUs (Intel Xeon).", "Together these used 19 vCPU-minutes."]}}